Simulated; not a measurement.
{"title": "A matched pair for the selective deposition of HfO₂: HfCl₄, with no inhibitor, on NiAl(110) and on SiO₂", "precursor": "HfCl₄ [hafnium tetrachloride]", "series": ["Selective deposition: HfCl₄ [hafnium tetrachloride], with no inhibitor, on two surfaces. The first is each member in turn, and the second is amorphous SiO₂ with 4.1 OH per nm²", "Selective deposition: each precursor, with no inhibitor, on two surfaces. The first is bare NiAl(110), and the second is amorphous SiO₂ with 4.1 OH per nm²"], "method": "Plane-wave PAW DFT, on periodic slabs. Learned potentials quenched any glass and proposed the poses and paths, and r²SCAN+rVV10 refined the lowest, so it gives the structures, bond lengths and charges. The other functionals' energies are single points on those structures, with hybrids only where the slab has a gap. A lower pose or path may exist, and only a few sorts of first reaction were searched.", "known_errors": "Such calculations failed our test of whether they predict a measured selectivity. A kinetic rule, which we fixed beforehand, turned their energies into a call of growth on one surface, on the other, or with no selectivity. It was right for 22 of 50 published cases (44%), where always saying “no selectivity” is right for 25. Of the 25 selective cases it got 6 and had 3 backwards, and it called 9 of the other 25 selective. Where all the functionals agreed it was right for 19 of 38. On 24 further cases it got 11, as does that same guess. This tests the slabs, the energies and that rule together, and says nothing of any one energy's accuracy. The simpler comparisons of rates that are given here weren't tested themselves, and neither they nor the methods' agreement should be read as a forecast of whether or where a film grows. Each surface is one small, ideal patch, which is taken to stay as it is. A rate is that of the most reactive site that was found, however scarce, so a face with few such sites can seem as reactive as one with many. Steps, grain boundaries, dirt, later reactions, the precursor's decomposition in the gas and the growth of nuclei are left out, so a ratio of first steps' rates isn't a film's selectivity. This method's transition states missed our check against measurements: r²SCAN+rVV10 put 18 of 19, mostly of small molecules on silicon and metals, lower against the gas than experiments do, and was off by 0.38 eV on average (76% of their mean size, or 3.7 decades in a rate at 250 °C), and rev-vdW-DF2 by 0.30 eV (59%). A second check judged r²SCAN+rVV10's mean errors by pass marks that we fixed beforehand. Its measurements are mostly of small molecules, and its desorptions mostly of weakly bound ones, near 200 K. The 55 free-energy barriers to desorption from metals were 22% off, mostly too high, which passes, but is no better than guessing one value for all (rev-vdW-DF2 was 30% off, mostly too low, and misses). Without Au and Ag r²SCAN+rVV10's error is 32%, which would miss. The 31 on bare oxides and graphite were 18% off, which passes (rev-vdW-DF2 was 29% off, and misses). The 20 prefactors of desorption were 1.5 decades off, mostly too high, which only just passes, but is no better than guessing one value for all. The 16 free-energy barriers to a first reaction on metals were 26% off, mostly too low, which misses (rev-vdW-DF2 was 26% off, mostly too low, and misses). The 14 free-energy barriers to a layer's decomposition on metals were 51% off, mostly too high, which misses, and is no better than guessing one value for all (rev-vdW-DF2 was 50% off, and misses). The worst was four times too high, in a perfect layer that left its fragments no free site, and 3 more layers gave no value. The 10 chances that a precursor reacts at a collision were 4.2 decades off, too high in 8, which misses, and is no better than guessing one value for all (rev-vdW-DF2 was 4.0 decades off, too high in 8, and misses). About half of those references are our estimates from the dose that saturates a face, whereas the calculation is for its best site. The 12 chances that H₂ or CH₄ reacts at a collision with a metal were 1.6 decades off, too high in 12, which passes (rev-vdW-DF2 was 1.0 decades off, too high in 10, and passes). The 43 full layers' densities were 27% off, which misses. On metals the outcome was right for 42 of 43 molecules that react on heating, and 18 of 27 that leave whole, which misses. Another 5 of its slowest cases hadn't ended. No rate was checked for a precursor of Mo, Ru or Hf, on a native oxide, or for any precursor on a layer. The SiO₂ slab isn't in its lowest form. The values here count from the slab as it was prepared, unless they say otherwise.", "definitions": "Energies are electronic ones, in eV, with no zero-point term. A binding energy, a top and a reaction energy count from the surface and the molecule apart, and are negative where they lie lower. A reaction's top is its highest saddle, or what stands in for one, and its products may lie higher still. Its barrier is that top above the whole molecule's bound state, as it's given. No barrier was searched between that state and the gas or a path's start, so the desorption barrier is taken as the binding's size. A reaction's values are those of the site where its path was followed, and its product may lie lower at another. A table of the fastest reaction's rates takes each method's own fastest at each temperature. A star marks what is bound to the surface, and ·H a molecule or ligand that has taken up a hydrogen.", "rates": {"about": "Rates are by transition-state theory, from each named method's energies on r²SCAN+rVV10's structures, with a value for each temperature. The spread is the range of the methods' logarithms. rev-vdW-DF2 and optB88-vdW are close kin, so their agreement shows little. Gases are ideal, with their translation, rigid rotation, symmetry number and spin. Calculated vibrations are r²SCAN+rVV10's harmonic ones, of the whole molecule and of the surface's light atoms that it engages. A small imaginary one counts as real, and any under 50 cm⁻¹ is raised to that. Every site is taken to cover 0.2 nm², to match the calculated one, to ignore its neighbours and to trap each molecule that strikes it while it's empty. Desorption follows from that by detailed balance. “At once” marks a constant over kT/h, about 10¹³ s⁻¹, where this theory fails and no spread is given. A reaction's rate is how fast an unreacted site is converted for good, if that were its only reaction. A product can fall back until its by-product leaves, or until a further step uses it up, which is assumed to take a second. Only the time that a site spends unreacted is counted, so a rate can exceed that step's. The rate includes the wait for a molecule, so it can't exceed the collisions, and methods that all reach that limit may still differ on the barrier. Tunnelling, other conformers and a weakly bound molecule's free gliding are left out, so the spread isn't the whole error. These are single steps on an ideal face, and not rates of growth.", "celsius": [150, 250, 350], "pressures_Pa": {"precursor": 10}}, "surfaces": {"NiAl(110)": {"is": "bare NiAl(110)", "work_function_eV": {"r²SCAN+rVV10": 4.87}}, "SiO₂": {"is": "amorphous SiO₂ with 4.1 OH per nm²", "note": "This is one patch of 1.5 nm² of one glass, whose sites differ from each other and from other patches'. It has strained small rings, and hollows about 5 Å deep.", "slab's_band_edges_from_the_vacuum_eV": {"r²SCAN+rVV10": {"highest_filled": -8.15, "lowest_empty": -1.93}, "HSE06-D3(BJ)": {"highest_filled": -9.09, "lowest_empty": -1.75}}}}, "precursor_on_the_clean_surfaces": {"NiAl(110)": {"cell": "0.92 nm², 64 atoms before the gas, 3×3 k-points and 510 eV", "whole_molecule": {"held_by": "1 bond between its Hf and the face's Ni, 4 bonds between its Cl and the face's Al and 4 bonds between its Hf and the face's Al", "shortest_distances_Å": {"its Hf to the face's Ni": 2.38, "its Cl to the face's Al": 2.58, "its Hf to the face's Al": 3.25}, "its_most_stretched_bond": "Hf–Cl, by 7%", "bader_charge_of_the_bound_molecule_e": -0.82, "binding_energy_eV": {"r²SCAN+rVV10": -1.55, "rev-vdW-DF2": -1.38, "optB88-vdW": -1.43, "spread": "0.17 eV (11%)"}, "vibrations": "calculated", "desorption": {"log10_prefactor_per_second_at_250_C": 16.8, "log10_rate_constant_per_second": {"r²SCAN+rVV10": [-0.5, 2.9, 5.1], "rev-vdW-DF2": [1.6, 4.5, 6.5], "optB88-vdW": [0.9, 4.0, 6.0], "spread": [2.1, 1.6, 1.4]}}}, "fastest_reaction_by_r²SCAN+rVV10_at_250_C": {"equation": "HfCl₄ → HfCl₃* + Cl*", "doubts": ["Some of these results are doubtful; see the notes after them."], "sort": "scission of its Hf–Cl bond", "lengths_at_its_top_Å": {"Hf–Cl, parting": 3.21}, "bader_charge_of_the_gas's_atoms_at_its_end_e": -0.49, "barrier_eV": {"r²SCAN+rVV10": 0.38, "rev-vdW-DF2": 0.44, "optB88-vdW": 0.45, "spread": "0.07 eV (18%)"}, "top_eV": {"r²SCAN+rVV10": -1.17, "rev-vdW-DF2": -0.94, "optB88-vdW": -0.99, "spread": "0.23 eV (20%)"}, "reaction_energy_eV": {"r²SCAN+rVV10": -1.28, "rev-vdW-DF2": -1.0, "optB88-vdW": -1.02, "spread": "0.28 eV (22%)"}, "vibrations": "calculated", "log10_prefactor_per_second_at_250_C": 12.8, "notes_on_the_results": {"doubts": ["By r²SCAN+rVV10 at 250 °C its product mostly falls back, so its rate rests on the assumed further step, and would be higher if that is quicker, as when its parts move apart on the metal or one of them desorbs."]}}, "log10_rate_of_the_fastest_reaction_per_site_per_second": {"r²SCAN+rVV10": [-2.8, -2.2, -2.8], "rev-vdW-DF2": [-4.1, -3.8, -5.1], "optB88-vdW": [-4.6, -3.9, -4.9], "spread": [1.8, 1.7, 2.3]}}, "SiO₂": {"cell": "1.45 nm², 101 atoms before the gas, 1×1 k-points and 540 eV", "whole_molecule": {"held_by": "2 bonds between its Hf and the face's O and 2 hydrogen bonds between its Cl and the face's H", "shortest_distances_Å": {"its Hf to the face's O": 2.32, "its Cl to the face's H": 2.36}, "its_most_stretched_bond": "Hf–Cl, by 6%", "bader_charge_of_the_bound_molecule_e": -0.04, "binding_energy_eV": {"r²SCAN+rVV10": -1.32, "rev-vdW-DF2": -1.03, "optB88-vdW": -1.28, "HSE06-D3(BJ)": -1.36, "ωB97M-V": -1.44, "spread": "0.41 eV (31%)"}, "vibrations": "calculated", "desorption": {"log10_prefactor_per_second_at_250_C": 17.4, "log10_rate_constant_per_second": {"r²SCAN+rVV10": [3.0, 5.7, 7.6], "rev-vdW-DF2": [6.4, 8.5, 9.9], "optB88-vdW": [3.5, 6.2, 8.0], "HSE06-D3(BJ)": [2.5, 5.4, 7.3], "ωB97M-V": [1.6, 4.6, 6.7], "spread": [4.8, 3.9, 3.2]}}}, "fastest_reaction_by_r²SCAN+rVV10_at_250_C": {"equation": "O–H* + HfCl₄ → O–HfCl₃* + HCl", "sort": "exchange of its Cl with the face's O–H", "lengths_at_its_top_Å": {"O–H, parting": 1.39, "H–Cl, forming": 1.43, "Hf–O, forming": 2.1}, "barrier_eV": {"r²SCAN+rVV10": 0.59, "rev-vdW-DF2": 0.57, "optB88-vdW": 0.59, "HSE06-D3(BJ)": 0.63, "ωB97M-V": 0.72, "spread": "0.15 eV (25%)"}, "top_eV": {"r²SCAN+rVV10": -0.73, "rev-vdW-DF2": -0.47, "optB88-vdW": -0.69, "HSE06-D3(BJ)": -0.73, "ωB97M-V": -0.72, "spread": "0.26 eV (36%)"}, "reaction_energy_with_the_by_product_in_the_gas_eV": {"r²SCAN+rVV10": -0.56, "rev-vdW-DF2": -0.43, "optB88-vdW": -0.59, "HSE06-D3(BJ)": -0.66, "ωB97M-V": -0.67, "spread": "0.24 eV (43%)"}, "desorption_barrier_of_the_by_product_eV": {"r²SCAN+rVV10": 0.5, "rev-vdW-DF2": 0.4, "optB88-vdW": 0.49, "HSE06-D3(BJ)": 0.43, "ωB97M-V": 0.49, "spread": "0.10 eV (20%)"}, "vibrations": "calculated", "log10_prefactor_per_second_at_250_C": 12.5}, "log10_rate_of_the_fastest_reaction_per_site_per_second": {"r²SCAN+rVV10": [4.2, 4.1, 4.0], "rev-vdW-DF2": [4.1, 3.7, 3.1], "optB88-vdW": [4.2, 4.1, 4.0], "HSE06-D3(BJ)": [4.2, 4.1, 4.0], "ωB97M-V": [4.1, 4.1, 4.0], "spread": [0.1, 0.4, 0.9]}}}, "comparison": {"about": "These are calculated steps on ideal slabs, and no forecast of whether or where a film grows, even where the methods agree. A rule that we built on such steps called 22 of 50 published cases of selective deposition rightly (44%), where always saying “no selectivity” gets 25. What follows comes from the same states as the rates above. The precursor's uptake is how often an empty site gains it for at least a second. Where the bound molecule stays that long, every collision is assumed to count, less any that a calculated saddle before that state turns back. Otherwise it's the collisions times the chance of its likeliest reaction that leaves its central atom there. It has a range where a product can fall back or carry that atom off, or where the whole molecule, if it ignored its neighbours, would fill most sites but leaves within a second, as the further step that uses that state up takes a second or no time. Where r²SCAN+rVV10 has a by-product leave within that second, its calculated exit is the further step, and gives no range.", "log10_of_the_precursor's_uptake_on_NiAl(110)_over_that_on_SiO₂": {"r²SCAN+rVV10": [0.0, "-5.1 to 0.0", "-6.8 to 0.0"], "rev-vdW-DF2": ["-5.7 to 0.1", "-7.3 to 0.4", "-8.1 to 1.0"], "optB88-vdW": ["-5.5 to 0.0", "-7.6 to 0.0", "-8.9 to 0.1"], "spread": [5.7, 2.5, 2.1]}, "at_250_C": "By r²SCAN+rVV10, on NiAl(110) the precursor is taken up by reacting (HfCl₄ → HfCl₃* + Cl*), at about 10^-1 s⁻¹, or at about 10^4 s⁻¹ if the whole molecule, which fills most sites but leaves within a second, is used up at once. On NiAl(110) that uptake is an empty site's, but most sites hold the whole molecule, and so react at about 10^-2 s⁻¹. On SiO₂ the precursor is taken up by reacting (O–H* + HfCl₄ → O–HfCl₃* + HCl), at about 10^4 s⁻¹. Its calculated uptake is left undecided between the two by all 3 methods."}, "run_times": {"about": "Measured hours of all the calculations that this pair draws on, most of which other records share. A card is a GPU.", "programs": ["dft", "dft", "PET-MAD-S 1.6.0", "simple-dftd3 1.7"], "r²SCAN+rVV10": {"core_hours": 65.5}, "rev-vdW-DF2": {"core_hours": 5.21}, "optB88-vdW": {"core_hours": 4.86}, "HSE06-D3(BJ)": {"core_hours": 0.09, "card_hours": 0.02}, "ωB97M-V": {"core_hours": 0.2, "card_hours": 0.05}, "searches, and other runs": {"core_hours": 46.87, "card_hours": 0.03}}}